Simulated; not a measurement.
{"formula": "AgGaO2", "space_group": "R-3m", "property": "the elastic constants, and the bulk, shear and Young's moduli", "method": {"name": "small strains, starting from the crystal as relaxed in revTPSS", "program": "VASP 6.6.1", "run_in": "revTPSS", "as_run": ["VASP strained the relaxed crystal, in revTPSS."], "in_general": "The cell is strained slightly along each independent direction, its atoms are relaxed, and the elastic constants are read from the stresses, in the ground state's own method and magnetic order. The moduli are Hill's means for a dense polycrystal at 0 K. They say how a perfect crystal gives at first, and nothing of when it yields or breaks. Our DFT code, VASP or ABINIT gives the forces and stresses, and our own scripts fit the constants to them. Outside our DFT code they also relax the atoms, and they correct VASP's stress for its cutoff."}, "notes": ["VASP strained the relaxed crystal, in revTPSS."], "caution": "Some of these results are doubtful; see the notes after them.", "values": {"bulk_modulus_in_GPa": 152, "shear_modulus_in_GPa": 41, "Young's_modulus_in_GPa": 112}, "structure": {"cell": {"a": 2.993, "c": 18.7}, "sites": [["Ag", "3a", 0, 0, 0], ["Ga", "3b", 0, 0, 0.5], ["O", "6c", 0, 0, 0.1123]], "relaxed_in": "revTPSS", "starting_structure": "a calculated one from the Open Quantum Materials Database"}, "notes_on_the_results": {"notes": ["Elastic constants in GPa (atoms relaxed under strains of about 1%, x along a and y in the plane of a and b): C₁₁ = 241, C₁₂ = 85.4, C₁₃ = 81.8, C₃₃ = 426, C₄₄ = 8.4, C₁₄ = 2.5.", "A polycrystal, by Hill's mean: bulk modulus 152 GPa, shear modulus 40.6 GPa, Young's modulus 112 GPa, Poisson's ratio 0.38. The crystal is so anisotropic that the mean is only a rough guide, since Reuss's and Voigt's bounds put the shear modulus between 18.2 and 62.9 GPa."]}, "run_times": {"this_calculation": ["The learned potential PET-OMat, finite-difference Hessian to precondition DFT's relaxation, 5 runs (4 atoms): 8 to 11 s each on 4 vCPUs (AMD EPYC), summing to 51 s.", "VASP, revTPSS relaxation in a fixed cell for the elastic constants, 5 runs (4 atoms, 1,323 k-points): from 51 s (1 step) to 3.1 min (2 steps) on 16 vCPUs, summing to 12 min.", "Together these used 3.2 vCPU-hours."]}}